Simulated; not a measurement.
{"film": "amorphous InGaZnO₄ of low density (4.75 g/cm³)", "defect": "one added H", "method": "Plane-wave PAW DFT in VASP 6.6.1, with the potentials In_d, Ga_d_GW, Zn, O and H, at 450 eV, in a periodic amorphous cell of about 72 metal atoms, made self-consistent at the one k-point (¼, ¼, ¼). Each run begins with a rough one in PBEsol, which in a charged cell gives a BRMIX warning, as it starts from neutral atoms. Every run is a single point at a structure that r²SCAN relaxed in our DFT code, in a cell that a learned potential had quenched. A defect's structure is a minimum from a search about one site. It needn't be the lowest there, nor its charge the stable one. The cell has one defect for about 100 O, and a uniform background cancels any charge. Its O are matched to the perfect film's by the least movement, which also names any vacant site, and a distance from the defect is from the nearest of that site and its H. r²SCAN and LAK are meta-GGAs, and HSE06 is a screened hybrid. A hyperfine coupling, as ESR or ENDOR sees it, is between the cell's one unpaired electron and a nucleus, with the atoms at rest, scalar relativity and no spin–orbit coupling. It has an isotropic (Fermi contact) part and a dipolar one, and its principal values include both. The core's polarisation is included for O, and left out for the metals. The nuclear g-factors are 5.586 for ¹H, −0.758 for ¹⁷O, 1.231 for ¹¹⁵In, 1.344 for ⁶⁹Ga and 0.350 for ⁶⁷Zn, from PySCF's table. An atom's spin is that within its own sphere, so the atoms' spins add up to less than one, and H's small sphere holds only about 37% of a neutral H atom's. The spread is the share of the atoms over which the spin lies, by the participation ratio of their spins' sizes. The pattern's standard deviation is that in field of all the ESR lines together, resolved splittings included, from the couplings of all the cell's In, Ga and H, taken as those isotopes, over all directions, at a g of 2 and in a much greater field. It isn't one line's width, and where one nucleus gives most of it, ESR may see separate lines. In, Ga and Zn count as bonded to O within 2.65, 2.35 and 2.5 Å, and to H within 2.45, 2.2 and 2.25, and H to O within 1.3. Sites with no such form, which can be most of them, give no value. Two sites that lead to one form count once, and a quantity is over those that have it in all its methods.", "film's_making": "The film is modelled by 8 cubic, periodic and stoichiometric cells of 168 atoms, with no surface and no hydrogen of their own. A learned potential cooled each from a melt, at 10 K/ps from 1,900 to 700 K, in a swollen box that it then released, which left it less dense, with wider voids. r²SCAN relaxed the cells to zero pressure, though a cube keeps a shear stress of about 1 GPa, and aged them: it put a vacancy (neutral, and +2) or a proton at each O, or a hydride beside each metal atom, relaxed, undid that and relaxed again, and kept any form that was over 0.04 eV lower with no O–O or metal–metal bond. A wider search can still find lower ones. A sputtered or ALD film isn't made so, and its structure may differ.", "known_errors": "Such a form is almost never the stable one, and many sites have none. Of about 2,100, 99% lay over the mean of the two neighbouring charges in HSE06, and a neutral H atom by 1.7 to 3.2 eV. In eight small radicals in r²SCAN, each element's largest principal values were on average within 3% of those of PySCF with all electrons. In another, whose spin lies in a p orbital of O, r²SCAN's isotropic part there was 50% too large, and HSE06's 4%. At a Zn with spin in its d shell, the core's term that is left out can exceed the isotropic coupling. In six defects' cells in r²SCAN, four k-points moved the largest isotropic coupling by at most 3%, though in three the gap closed, so a larger cell, which wasn't tried, might not hold the electron so. LAK's and HSE06's values are at r²SCAN's structure, and would differ at their own. No second code has repeated a film.", "lab_check": "Against the largest principal values at ten nuclei, of interstitial Zn in ZnSe, H in CaF₂, muonium in MgO and the radicals ZnH, GaO and InO, HSE06's median miss was 5%, with eight within 30%, which passes our bars of 15% and three quarters. r²SCAN's was 5%, and LAK's 6%. But the only Ga and In among them, in GaO and InO, were 46 and 68% too small in HSE06, 30 and 44% in r²SCAN, and 10 and 12% in LAK. We found no measured coupling of a vacancy, or in a film.", "summary_of": "Hyperfine couplings", "density_g/cm³": 4.75, "cells": 6, "the standard deviation of the whole ESR pattern at charge 0 (with a neutral H atom or a hole on O), in mT": {"values": 7, "how_many_of_those_are_of_a_form_that": {"relaxes to another structure in HSE06, and ionises": 4, "relaxes to another structure in HSE06": 2, "lies over another that a wider search found at its site": 1}, "mean": {"r²SCAN": 32.1, "LAK": 31.1, "HSE06": 34.1}, "standard_deviation": {"r²SCAN": 29.3, "LAK": 28.4, "HSE06": 29.9}}, "¹H's isotropic coupling at an H that isn't a hydroxyl's at charge 0 (with a neutral H atom or a hole on O), in MHz": {"values": 7, "how_many_of_those_are_of_a_form_that": {"relaxes to another structure in HSE06, and ionises": 4, "relaxes to another structure in HSE06": 2, "lies over another that a wider search found at its site": 1}, "mean": {"r²SCAN": 788, "LAK": 776, "HSE06": 878}, "standard_deviation": {"r²SCAN": 237, "LAK": 241, "HSE06": 210}, "least": {"r²SCAN": 509, "LAK": 489, "HSE06": 604}}, "⁶⁷Zn's isotropic coupling at the metal with the most spin at charge 0 (with a neutral H atom or a hole on O), in MHz": {"values": 7, "how_many_of_those_are_of_a_form_that": {"relaxes to another structure in HSE06, and ionises": 4, "relaxes to another structure in HSE06": 2, "lies over another that a wider search found at its site": 1}, "mean": {"r²SCAN": -48, "LAK": -49, "HSE06": -53}, "standard_deviation": {"r²SCAN": 35, "LAK": 36, "HSE06": 40}}}